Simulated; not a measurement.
{"material": "amorphous WO₃", "defect": "S in place of O", "method": "These results are calculated by density functional theory, in the hybrid HSE06 unless a key names another functional. The film is modelled by 6 periodic cells, with no surface, which were chosen from 7 for a low energy and a wide gap. First the learned potential PET-MAD-S 1.6 quenched them from the melt at about 70 K/ps, with springs to keep hot anions from pairing. r²SCAN then aged each by keeping whichever of over 100 local disturbances lowered it, and r²SCAN+rVV10 relaxed it to zero stress. Plain r²SCAN then relaxed its atoms once more. Each site is a random O atom of a cell. The film only relaxes about the defect, and isn't melted or annealed with it, so an impurity that was there during growth may be bonded otherwise. Our plane-wave PAW DFT code relaxed each charge at fixed volume and spin, first in r²SCAN (500 eV) from distorted starts and from the neighbouring charges' structures, and then in HSE06 (450 eV) from the best of those, at Γ. Spin–orbit coupling and zero-point motion are left out. Charged cells have Kumagai and Oba's correction, and vertical levels that of Gake et al., both in our own code, with the film's dielectric constants from perturbation theory in r²SCAN, at Γ in one to three of its cells.", "known_error": "In our tests, mostly on vacancies, H and main-group guests in oxides and nitrides, a site's thermodynamic level in HSE06 moved by 0.05 eV in VASP at the same structures (root mean square), by 0.2 in a cell four times as large, and by 0.2 with 60% more starts, which moved a mean of six sites by 0.1. Most hardly moved, and a few by 1 eV or more. Those starts moved HSE06's vertical levels by 0.4 eV, and formation energies in both HSE06 and r²SCAN by 0.2, apart from two sites in Si₃N₄. Where we compared them, HSE06's gaps of such cells lay from about 1.5 eV under measured ones (SiO₂ and AlN) to about 1 over (Nb₂O₅), so whether a level near an edge is in a real film's gap isn't settled.", "check_against_measurements": "In HSE06, eleven vertical levels in amorphous oxides were 0.9 eV from measured absorption, photoemission and detrapping energies (root mean square), which misses our bar of 0.6, though an absorption also has the attraction that these leave out. The error in a change was 1.2 eV, against 2.1 for predicting none. HSE06's thermodynamic levels in two silicate glasses failed against redox potentials in melts: under 80% of pairs were in order, and changes were worse than predicting none. A melt compensates each charge and these cells don't, and the errors follow the defect's charge, by about 1 eV for each unit.", "definitions": "A level is the Fermi level at which two relaxed charges are equal in energy, whatever barrier lies between them. A vertical level keeps the atoms of its first charge, and has no attraction between electron and hole. Each method's edges are its own highest filled and lowest empty levels of the same cell with nothing added. They can be tail states, and they and the film's own traps can lie on the miscoordinated atoms that a fast quench leaves. U is the level at which a charge gains an electron less that at which it loses one. It is given only at sites where every carrier is on or beside the defect, so its mean needn't be the difference of the mean levels. A carrier counts as spread if under about half of it lies in a sphere of 15 atoms' volume. So small a cell can't hold a shallow, hydrogen-like state. A state with no unpaired electron is spin-restricted. Each method has its own state of each charge, which is the lowest that it found, except that one with a spread carrier has to be 0.7 eV lower to count, and one with a carrier trapped elsewhere 0.5 eV. Charges that weren't tried can be lower, as the film itself can trap further carriers. A bond is any contact within 0.45 Å of the covalent radii's sum that no third atom bridges at over 80°. Formation energies have the Fermi level at the method's own valence edge, and exchange atoms with orthorhombic S₈ and O₂ molecules. They leave out what the glass itself gained, where undoing the defect shows a gain. An atom's spin or share is that in its Voronoi cell.", "charges_tried": ["+2", "+1", "0", "−1"], "site": "1 of 6", "place_angstrom": [3.92, 9.3, 8.51], "bonds_of_the_O_that_was_there_in_r2scan": "W at 1.75, W at 2.23 Å", "the_host_cells_atoms_by_number_of_bonds_in_r2scan": {"O": {"1": 15, "2": 64, "3": 2}, "W": {"4": 1, "5": 11, "6": 15}}, "structure_before_relaxing_made_from_the_r2scan_host": {"lattice_angstrom": [[7.698, -0.561, 0.898], [-0.561, 14.321, 0.004], [0.907, 0.011, 14.801]], "positions_angstrom": {"O1": [1.35, 9.5, 7.92], "O2": [3.73, 1.76, 2.95], "O3": [6.06, 6.35, 1.94], "O4": [3.58, 9.76, 12.14], "O5": [6.29, 10.19, 11.89], "O6": [10.1, 3.61, 9.81], "O7": [5.3, 1.0, 10.21], "O8": [7.81, 2.11, 10.06], "O9": [10.26, 9.09, 4.66], "O10": [-0.92, -0.09, 4.93], "O11": [8.85, 5.37, 15.01], "O12": [6.98, 7.35, 10.54], "O13": [1.47, 10.93, 5.85], "O14": [10.16, 1.88, 11.82], "O15": [6.04, 0.47, 13.98], "O16": [12.64, 7.96, 5.04], "O17": [3.41, 7.59, 2.33], "O18": [2.94, 11.73, 7.85], "O19": [9.33, 4.67, 7.25], "O20": [7.71, 2.51, 12.82], "O21": [6.68, 5.74, 7.9], "O22": [13.32, 10.51, 4.89], "O23": [8.38, 12.3, 5.19], "O24": [4.68, 11.65, 13.75], "O25": [2.79, 12.42, 12.19], "O26": [9.25, 10.91, 2.98], "O27": [7.54, -0.59, 10.08], "O28": [14.45, 11.84, 2.8], "O29": [15.32, 9.04, 5.65], "O30": [7.5, 1.92, 3.49], "O31": [13.77, 7.51, 7.34], "O32": [2.96, 8.09, 13.92], "O33": [8.05, 4.69, 2.91], "O34": [3.86, 0.63, 12.33], "O35": [0.86, 11.74, 9.44], "O36": [11.8, 11.4, 2.44], "O37": [4.53, 11.26, 10.05], "O38": [1.59, 0.71, 1.72], "O39": [5.66, 7.35, 14.58], "O40": [6.41, 5.96, 4.95], "O41": [5.16, 14.16, 3.34], "O42": [6.26, 4.53, 14.89], "O43": [10.97, 11.66, 4.98], "O44": [2.15, 10.61, 14.28], "O45": [1.21, 7.3, 3.85], "O46": [2.71, 8.28, 6.01], "O47": [2.48, 6.06, 0.59], "O48": [1.61, 8.01, 11.43], "O49": [3.02, 2.79, 6.29], "O50": [3.57, -0.01, 6.26], "O51": [0.04, 13.15, 12.0], "O52": [5.75, 1.41, 7.74], "O53": [0.39, 8.53, 13.76], "O54": [9.5, 4.7, 12.18], "O55": [-0.97, 11.02, 7.58], "O56": [8.79, 0.45, 14.3], "O57": [4.68, 4.62, 6.33], "O58": [1.46, 1.26, 4.37], "O59": [5.32, 12.97, 8.17], "O60": [3.41, 4.15, 13.48], "O61": [2.15, 3.82, 3.98], "O62": [4.08, 6.82, 7.68], "O63": [5.48, 3.75, 3.25], "O64": [5.77, 1.68, 1.38], "O65": [7.61, 4.64, 10.55], "O66": [0.95, 3.47, 14.45], "O67": [15.32, 14.36, 8.68], "O68": [1.82, 7.13, 9.02], "O69": [3.18, 13.22, 14.75], "O70": [7.22, 6.05, 12.89], "O71": [12.82, 10.08, 7.37], "O72": [0.56, 13.01, 6.88], "O73": [9.86, 2.79, 2.2], "O74": [5.25, 1.82, 5.08], "O75": [3.35, 1.48, 8.54], "O76": [2.06, 13.84, 10.21], "O77": [3.59, 6.15, 4.65], "O78": [10.97, 9.08, 1.63], "O79": [5.22, 13.01, 11.88], "O80": [1.01, 10.56, 11.9], "W81": [2.88, 4.51, 5.45], "W82": [3.47, 1.08, 10.26], "W83": [5.54, 6.21, 6.75], "W84": [8.1, 6.28, 11.2], "W85": [1.76, 9.12, 12.82], "W86": [7.0, 0.78, 9.23], "W87": [1.99, 2.05, 2.68], "W88": [13.01, 11.81, 3.7], "W89": [4.63, 11.38, 8.18], "W90": [3.36, 11.4, 15.31], "W91": [4.3, 1.49, 6.63], "W92": [13.62, 8.93, 6.13], "W93": [6.47, 5.24, 3.3], "W94": [7.61, 1.66, 14.37], "W95": [0.75, 11.34, 7.63], "W96": [2.8, 7.82, 4.11], "W97": [1.26, 12.29, 11.23], "W98": [5.77, 1.7, 3.2], "W99": [4.83, 11.04, 11.89], "W100": [2.71, 8.23, 7.85], "W101": [3.22, 7.78, 0.5], "W102": [7.18, 5.96, 14.72], "W103": [0.7, -0.03, 5.43], "W104": [4.22, 13.72, 13.23], "W105": [9.05, 3.36, 11.13], "W106": [2.44, 4.53, 14.81], "W107": [9.48, 10.79, 4.98], "S108": [3.92, 9.3, 8.51]}}, "gap_in_hse06_ev": 3.86, "gap_in_r2scan_ev": 2.8, "levels": [{"charges": "+2/+1", "above_valence_edge_in_hse06_ev": 3.33, "below_conduction_edge_in_hse06_ev": 0.53, "above_valence_edge_in_r2scan_ev": 2.32}, {"charges": "+1/0", "above_valence_edge_in_hse06_ev": 2.07, "below_conduction_edge_in_hse06_ev": 1.78, "above_valence_edge_in_r2scan_ev": 1.29}, {"charges": "0/−1", "above_valence_edge_in_hse06_ev": 3.56, "below_conduction_edge_in_hse06_ev": 0.29, "above_valence_edge_in_r2scan_ev": 2.72, "notes_on_hse06": ["Here a carrier lies mainly on the film's atoms beyond the defect's first neighbours at charge −1, in a trap that the film has anyway or that the defect made."]}, {"charges": "+2/0", "above_valence_edge_in_hse06_ev": 2.7, "below_conduction_edge_in_hse06_ev": 1.16, "above_valence_edge_in_r2scan_ev": 1.8}], "vertical_levels": [{"from_charge": "+1", "to_charge": "+2", "above_valence_edge_in_hse06_ev": 0.16, "below_conduction_edge_in_hse06_ev": 3.7}, {"from_charge": "+1", "to_charge": "0", "above_valence_edge_in_hse06_ev": 3.44, "below_conduction_edge_in_hse06_ev": 0.41}, {"from_charge": "0", "to_charge": "+1", "above_valence_edge_in_hse06_ev": 0.77, "below_conduction_edge_in_hse06_ev": 3.09}], "u_by_charge_in_hse06_ev": {"+1": -1.26}, "states_in_hse06": [{"charge": "+2", "unpaired_electrons": 0, "carriers": "on or beside the defect", "lowest_of_the_charges_tried_at_fermi_levels": "below 2.70 eV", "formation_energy_in_r2scan_ev": -0.63, "correction_included_in_hse06_ev": 0.36, "bonds_of_the_added_S": "O at 1.64, W at 2.37, W at 2.88 Å", "new_bonds_between_anions": ["O62–S108 at 1.64 Å"], "other_minima": [{"uncorrected_energy_over_this_in_hse06_ev": 0.23, "unpaired_electrons": 0}], "unpaired_electrons_tried_in_either_method": [0, 2], "starts": {"HSE06": 2, "r²SCAN": 11}, "largest_force_ev_per_angstrom": 0.039, "relaxed_positions_of_atoms_that_moved_over_0.15_angstrom": {"O1": [0.76, 9.34, 7.89], "O2": [3.77, 1.91, 3.05], "O7": [5.3, 1.28, 10.25], "O8": [7.88, 1.95, 10.27], "O9": [10.28, 9.15, 4.98], "O10": [-0.79, -0.19, 5.23], "O12": [6.84, 7.23, 10.59], "O13": [1.32, 10.98, 5.9], "O17": [2.99, 7.74, 2.33], "O18": [2.84, 10.48, 7.96], "O19": [9.1, 4.59, 7.2], "O23": [8.47, 12.36, 5.3], "O27": [7.06, -0.69, 9.63], "O39": [5.68, 7.39, 14.76], "O40": [6.3, 5.88, 5.05], "O45": [1.01, 7.5, 4.12], "O46": [2.71, 8.13, 6.22], "O49": [3.19, 2.92, 6.34], "O50": [3.23, 0.16, 6.12], "O55": [-1.13, 11.18, 7.51], "O57": [4.38, 5.07, 6.59], "O59": [4.37, 12.74, 7.81], "O62": [4.33, 7.09, 8.16], "O67": [15.42, 14.57, 8.72], "O68": [1.64, 7.12, 8.88], "O71": [12.74, 9.94, 7.27], "O72": [0.63, 13.1, 7.03], "O77": [3.38, 6.17, 4.55], "W81": [2.75, 4.61, 5.48], "W83": [5.63, 6.35, 6.84], "W86": [6.93, 0.92, 9.16], "W89": [4.6, 11.11, 8.11], "W92": [13.61, 8.91, 5.98], "W96": [2.64, 7.86, 4.15], "W100": [2.33, 8.48, 7.92], "W103": [0.83, 0.08, 5.58], "S108": [4.37, 8.42, 9.11]}}, {"charge": "+1", "unpaired_electrons": 1, "carriers": "on or beside the defect", "formation_energy_in_r2scan_ev": 1.69, "correction_included_in_hse06_ev": 0.15, "bonds_of_the_added_S": "W at 2.31, W at 2.77 Å", "atoms_with_most_spin": [{"atom": "S108", "spin": 0.76}, {"atom": "O62", "spin": 0.15, "from_the_added_atom_angstrom": 2.4, "bonds": "W at 1.87, W at 1.98 Å"}], "unpaired_electrons_tried_in_either_method": [1], "starts": {"HSE06": 1, "r²SCAN": 13}, "largest_force_ev_per_angstrom": 0.032, "relaxed_positions_of_atoms_that_moved_over_0.15_angstrom": {"O1": [1.46, 9.48, 8.06], "O2": [3.77, 1.98, 2.99], "O12": [6.8, 7.22, 10.55], "O18": [3.03, 11.5, 7.87], "O37": [4.69, 11.34, 10.04], "O39": [5.72, 7.42, 14.71], "O45": [1.1, 7.33, 3.71], "O46": [2.45, 8.09, 6.0], "O55": [-0.83, 10.91, 7.62], "O59": [5.33, 12.96, 8.0], "O65": [7.47, 4.53, 10.68], "O68": [1.53, 6.9, 8.85], "O77": [3.45, 6.11, 4.57], "W84": [7.93, 6.19, 11.25], "W100": [2.44, 8.03, 7.82], "S108": [4.18, 8.82, 9.11]}}, {"charge": "0", "unpaired_electrons": 0, "lowest_of_the_charges_tried_at_fermi_levels": "above 2.70 eV and below 3.56 eV", "formation_energy_in_r2scan_ev": 2.98, "bonds_of_the_added_S": "W at 2.15, W at 2.69 Å", "unpaired_electrons_tried_in_either_method": [0, 2], "starts": {"HSE06": 2, "r²SCAN": 10}, "largest_force_ev_per_angstrom": 0.013, "relaxed_positions_of_atoms_that_moved_over_0.15_angstrom": {"O2": [3.75, 1.94, 2.96], "O17": [3.12, 7.57, 2.34], "O18": [3.03, 11.58, 7.88], "O21": [6.5, 5.64, 7.89], "O31": [13.65, 7.39, 7.3], "O37": [4.7, 11.43, 10.07], "O39": [5.71, 7.45, 14.79], "O45": [1.12, 7.37, 4.17], "O46": [2.85, 8.35, 6.04], "O55": [-0.84, 10.88, 7.62], "O57": [4.65, 4.47, 6.18], "O62": [3.9, 6.6, 7.52], "O68": [1.69, 7.01, 8.96], "W83": [5.43, 6.09, 6.69], "S108": [4.23, 8.9, 9.12]}}, {"charge": "−1", "unpaired_electrons": 1, "carriers": "some trapped elsewhere in the film", "lowest_of_the_charges_tried_at_fermi_levels": "above 3.56 eV", "formation_energy_in_r2scan_ev": 5.7, "correction_included_in_hse06_ev": -0.04, "bonds_of_the_added_S": "W at 2.16, W at 2.66 Å", "atoms_with_most_spin": [{"atom": "W90", "spin": 0.28, "from_the_added_atom_angstrom": 6.7, "bonds": "O at 1.75, O at 1.86, O at 1.94, O at 1.95, O at 2.02, O at 2.05 Å"}, {"atom": "W107", "spin": 0.2, "from_the_added_atom_angstrom": 6.2, "bonds": "O at 1.71, O at 1.86, O at 1.90, O at 1.92, O at 1.95, O at 2.29 Å"}, {"atom": "W96", "spin": 0.15, "from_the_added_atom_angstrom": 5.2, "bonds": "O at 1.68, O at 1.88, O at 1.91, O at 1.95, O at 1.96, O at 2.27 Å"}, {"atom": "W101", "spin": 0.14, "from_the_added_atom_angstrom": 6.3, "bonds": "O at 1.75, O at 1.83, O at 1.85, O at 1.86, O at 1.89 Å"}], "other_minima": [{"uncorrected_energy_over_this_in_hse06_ev": 0.54, "unpaired_electrons": 1}], "unpaired_electrons_tried_in_either_method": [1], "starts": {"HSE06": 3, "r²SCAN": 11}, "largest_force_ev_per_angstrom": 0.028, "relaxed_positions_of_atoms_that_moved_over_0.15_angstrom": {"O2": [3.76, 1.93, 2.97], "O17": [3.04, 7.55, 2.35], "O18": [3.03, 11.55, 7.79], "O19": [9.24, 4.54, 7.24], "O21": [6.52, 5.6, 7.9], "O31": [13.66, 7.36, 7.28], "O35": [1.02, 11.79, 9.4], "O37": [4.62, 11.46, 10.05], "O39": [5.74, 7.46, 14.84], "O45": [1.1, 7.38, 4.23], "O46": [2.88, 8.31, 6.09], "O47": [2.52, 6.03, 0.43], "O55": [-0.87, 10.93, 7.66], "O57": [4.65, 4.43, 6.21], "O59": [5.36, 12.93, 8.01], "O62": [3.94, 6.56, 7.6], "O65": [7.52, 4.6, 10.67], "O68": [1.68, 6.99, 8.96], "O71": [12.91, 9.96, 7.43], "W83": [5.42, 6.06, 6.72], "S108": [4.26, 8.91, 9.1]}}]}